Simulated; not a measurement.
{"material": "amorphous SiO₂/largely crystalline HfO₂ with an oxide layer of 75% In and 25% Ho", "family": "dipole layers between amorphous silica and largely crystalline hafnia", "design": {"dopant": "Ho", "codopant": "In", "share": 75}, "added_cations_1e14_per_cm2": {"Ho": 1.81, "In": 5.44}, "method": "Learned potentials made this structure. NEP89 quenched the two films, and PET-MAD relaxed them, and then, with every mass set to 25 u, melted the middle of the stack at 5000 K, held it at 3200 K for 4.5 ps, cooled it to 1400 K in 9 ps and then to 100 K, and relaxed it. r²SCAN in our DFT code at 500 eV (PAW, Γ point, dipole correction) then relaxed it for up to 12 steps, towards 0.12 eV/Å. Atoms tagged 0 stayed where the potentials put them, and those tagged 2 moved as one body. The undoped stacks' and crystalline oxides' values were calculated beforehand in our DFT code, with the same PAW files. A threshold shift is the vacuum step of a blank, which is the same stack with a layer of HfO₂, less this stack's. The learned potential is poor for open 4f shells, so it melted Y in place of Ho, and only the DFT relaxation tells the two apart. There Ho is trivalent, with its 4f electrons held in the core, so their levels are left out of the gap.", "check_against_measurements": "This method missed its check: for six elements, differences between mean shifts were 0.32 V off, where 0.25 was allowed and predicting no change gives 0.44. That supports a large change's direction, and not its size. The other quantities are unchecked. No measured shift was compared for Ho. No measured shift was compared for In.", "limits": "There is no silicon channel, gate metal or fixed charge, and the layer was put at the interface by hand. The potentials have no explicit long-range electrostatics. PET-MAD's energies favour large dipoles more than r²SCAN's do, so it probably exaggerates differences between layers. The slab's free faces can set its gap. The melt's height is fixed by an assumed volume for each oxide, which the added thickness mostly repeats.", "note": "This is one small glass. Its step scatters from glass to glass by 0.6 to 1.2 V, depending on the layer, so only the mean of many is a prediction. A state's shares are as our DFT code divides it among the atoms, and another division would give other shares.", "caution": "Some of these results are doubtful; see the notes after them.", "zero_of_the_shifts": "The blank only adds HfO₂ to HfO₂, which should shift nothing, yet its vacuum step lies 0.26 ± 0.05 V from that of the stack with no layer, for an unknown cause. So the zero of these shifts is unsure by about that much, and those from the blank were mostly more negative than the measured ones. This layer's mean shift is negative from the blank and positive from the stack with no layer, so the calculation doesn't show which way it moves a threshold.", "threshold_shift_of_all_cells_V": {"mean": -0.193, "standard_error": 0.067, "cells": 126, "mean_from_the_stack_with_no_layer": 0.059}, "r2SCAN": {"vacuum_step_hafnia_less_silica_eV": -1.569, "slab_gap_eV": 2.529, "highest_filled_state_shares": {"O": 0.96, "Si": 0.03, "Hf": 0.0, "In": 0.0, "Ho": 0.01}, "lowest_empty_state_shares": {"O": 0.53, "Si": 0.04, "Hf": 0.03, "In": 0.39, "Ho": 0.01}, "threshold_shift_V": 0.773, "largest_force_left_eV_per_angstrom": 0.096, "dopants": {"Ho": {"effective_coordination_number": 4.92, "oxygen_bond_angstrom": 2.221, "share_of_its_oxygens_on_Si": 0.55, "share_of_its_oxygens_on_Hf": 0.45}, "In": {"effective_coordination_number": 4.22, "oxygen_bond_angstrom": 2.108, "share_of_its_oxygens_on_Si": 0.62, "share_of_its_oxygens_on_Hf": 0.48}}, "Si_O_Si_bridges": 39, "oxygens_on_one_Si": 18, "O_O_bonds": 0}, "structure_from_the_learned_potentials": {"cell_angstrom": [10.5, 10.5, 29.0], "elements": "O Si O O Si O O O Si O O O Si Si O O Si O O Si Si Si O O O O O O O Si Si O O Si O Si Si O Si O O O O O O O Si O O Si O Si O Si O Si O O O Si O O O Si O O Si Si O O O O O O Hf O O Hf O Hf O Hf O O Hf O O O O O O Hf O O Hf Hf O O Hf O Hf O O O O O O Hf Hf Hf O Hf O Hf Hf O Hf O O O O Hf O O O Hf Hf O O Hf O O O Hf O O Hf O O O Hf O O O In O In O In In O In Ho O O O O O In Ho O O O O", "tags": "11101001111001111000000001101101110011010000100011111010011010010000101122212222121121212211212111112211211111222112112211221221122212111222122111111111111111111111", "positions_angstrom": [[4.936, 3.712, 14.251], [8.525, 3.134, 13.253], [5.958, 6.116, 9.158], [5.727, 4.44, 7.342], [5.551, 8.816, 15.517], [9.86, 3.636, 5.942], [4.069, 10.345, 7.681], [7.449, 7.988, 10.425], [1.906, 5.163, 14.738], [6.865, 3.816, 9.711], [5.779, 7.212, 12.303], [3.89, 1.062, 5.338], [5.192, 7.603, 6.126], [5.93, 0.897, 11.086], [8.859, 6.41, 13.289], [3.189, 5.883, 9.285], [1.602, 6.335, 9.317], [2.062, 2.992, 5.691], [9.553, 6.292, 6.1], [6.739, 4.906, 8.5], [4.602, 10.347, 6.136], [10.162, 10.208, 6.568], [0.714, 2.523, 7.878], [4.682, 3.587, 5.254], [3.867, 2.398, 7.597], [7.972, 1.709, 13.678], [2.162, 1.857, 12.295], [0.279, 1.008, 5.771], [8.975, 2.416, 9.173], [8.541, 8.657, 9.432], [3.622, 2.554, 5.977], [0.808, 5.288, 10.218], [5.156, 1.756, 12.265], [5.956, 8.227, 11.057], [6.201, 0.14, 6.303], [4.479, 6.776, 8.97], [0.681, 8.636, 10.993], [0.534, 1.504, 10.32], [4.22, 1.172, 8.623], [3.056, 1.093, 9.807], [7.399, 4.626, 5.366], [4.439, 8.884, 5.428], [8.222, 4.952, 7.813], [5.248, 6.187, 5.332], [5.526, 1.244, 9.529], [1.017, 6.368, 7.808], [5.783, 4.693, 5.75], [9.318, 7.638, 8.436], [8.45, 6.146, 15.824], [9.509, 6.787, 14.73], [1.503, 7.892, 9.788], [1.912, 0.945, 10.96], [7.654, 4.215, 14.196], [8.778, 4.847, 6.267], [5.866, 9.828, 11.429], [7.301, 9.563, 6.806], [8.658, 9.953, 6.027], [0.445, 5.923, 14.824], [0.506, 7.566, 12.162], [10.303, 7.266, 7.192], [7.449, 1.456, 11.018], [10.142, 0.188, 8.122], [4.367, 7.405, 7.497], [7.967, 2.826, 10.35], [7.586, 9.566, 8.408], [0.325, 8.695, 6.538], [10.347, 1.604, 8.89], [0.586, 2.57, 6.263], [8.555, 3.656, 11.675], [6.732, 8.081, 6.403], [9.727, 9.214, 10.41], [4.693, 7.992, 10.047], [8.767, 9.45, 21.731], [5.267, 6.727, 21.931], [1.768, 8.201, 23.316], [6.502, 8.986, 16.822], [3.509, 1.805, 23.74], [0.014, 0.365, 22.21], [5.26, 4.198, 21.734], [0.014, 5.614, 22.217], [9.212, 4.832, 17.964], [5.269, 8.2, 23.321], [9.635, 8.351, 14.947], [6.825, 2.434, 16.261], [7.015, 0.363, 22.218], [3.367, 8.354, 18.946], [7.013, 1.803, 23.745], [7.093, 5.539, 20.065], [0.017, 9.496, 23.684], [1.765, 6.726, 21.928], [6.623, 4.939, 17.25], [10.448, 6.551, 18.434], [1.764, 1.477, 21.924], [1.32, 2.673, 18.931], [8.761, 2.95, 23.321], [1.726, 9.42, 19.67], [7.008, 0.035, 19.992], [4.95, 6.541, 17.954], [8.444, 4.068, 19.676], [3.634, 5.372, 20.16], [1.762, 2.949, 23.318], [7.02, 9.496, 23.694], [1.326, 0.346, 15.533], [9.13, 10.274, 17.824], [3.517, 7.057, 23.74], [3.064, 5.916, 15.595], [3.435, 0.007, 20.213], [5.346, 4.791, 19.164], [10.454, 1.457, 18.308], [8.132, 4.012, 16.287], [0.014, 1.802, 23.741], [3.515, 5.614, 22.215], [8.766, 6.727, 21.93], [5.122, 9.416, 19.587], [2.0, 4.342, 19.565], [8.764, 1.48, 21.928], [6.935, 7.06, 17.342], [6.756, 8.153, 19.273], [3.519, 9.499, 23.692], [0.018, 7.054, 23.745], [1.8, 5.691, 18.087], [8.636, 9.112, 19.523], [5.272, 9.448, 21.735], [5.265, 1.476, 21.931], [3.922, 8.787, 16.112], [8.768, 8.2, 23.318], [7.014, 5.612, 22.219], [0.074, 5.239, 20.064], [1.155, 7.945, 17.29], [3.514, 0.363, 22.214], [7.005, 4.245, 23.695], [1.771, 9.448, 21.731], [8.846, 2.202, 19.128], [5.261, 2.951, 23.32], [0.02, 0.171, 20.056], [0.05, 8.071, 19.784], [3.122, 7.087, 17.295], [8.756, 4.2, 21.737], [7.019, 7.053, 23.746], [1.762, 4.198, 21.734], [3.298, 0.154, 16.729], [0.007, 4.245, 23.691], [3.51, 4.248, 23.692], [6.576, 3.166, 19.261], [6.002, 1.582, 14.388], [2.204, 4.902, 13.153], [3.564, 3.158, 12.842], [5.957, 7.229, 15.246], [0.584, 2.142, 14.918], [10.5, 9.429, 16.36], [10.105, 3.365, 13.616], [6.811, 6.155, 13.639], [0.166, 5.467, 12.168], [1.6, 9.928, 11.418], [4.001, 1.598, 15.667], [9.752, 2.468, 16.541], [4.873, 0.251, 18.041], [1.678, 0.105, 18.003], [4.084, 3.667, 16.149], [6.92, 1.321, 18.148], [3.873, 3.776, 18.155], [8.798, 7.623, 18.014], [5.652, 10.019, 14.506], [1.97, 3.652, 15.405]]}, "structure_after_r2SCAN": {"cell_angstrom": [10.5, 10.5, 29.0], "elements": "O Si O O Si O O O Si O O O Si Si O O Si O O Si Si Si O O O O O O O Si Si O O Si O Si Si O Si O O O O O O O Si O O Si O Si O Si O Si O O O Si O O O Si O O Si Si O O O O O O Hf O O Hf O Hf O Hf O O Hf O O O O O O Hf O O Hf Hf O O Hf O Hf O O O O O O Hf Hf Hf O Hf O Hf Hf O Hf O O O O Hf O O O Hf Hf O O Hf O O O Hf O O Hf O O O Hf O O O In O In O In In O In Ho O O O O O In Ho O O O O", "tags": "11101001111001111000000001101101110011010000100011111010011010010000101122212222121121212211212111112211211111222112112211221221122212111222122111111111111111111111", "positions_angstrom": [[5.107, 3.775, 14.093], [8.668, 3.201, 13.141], [5.957, 6.113, 9.165], [5.727, 4.44, 7.342], [5.81, 8.898, 15.416], [9.86, 3.636, 5.942], [4.069, 10.345, 7.681], [7.457, 7.986, 10.404], [2.113, 5.227, 14.561], [6.852, 3.805, 9.699], [5.811, 7.224, 12.276], [3.89, 1.062, 5.338], [5.192, 7.603, 6.126], [5.966, 0.892, 11.027], [8.997, 6.454, 13.154], [3.202, 5.869, 9.274], [1.624, 6.339, 9.294], [2.062, 2.992, 5.691], [9.553, 6.292, 6.1], [6.739, 4.906, 8.5], [4.602, 10.347, 6.136], [10.162, 10.208, 6.568], [0.714, 2.523, 7.878], [4.682, 3.587, 5.254], [3.867, 2.398, 7.597], [8.149, 1.773, 13.577], [2.178, 1.863, 12.33], [0.279, 1.008, 5.771], [8.964, 2.403, 9.116], [8.554, 8.662, 9.427], [3.622, 2.554, 5.977], [0.834, 5.273, 10.165], [5.2, 1.758, 12.198], [5.966, 8.235, 11.028], [6.201, 0.14, 6.303], [4.479, 6.776, 8.97], [0.729, 8.635, 10.961], [0.539, 1.526, 10.326], [4.22, 1.172, 8.623], [3.082, 1.136, 9.835], [7.399, 4.626, 5.366], [4.439, 8.884, 5.428], [8.222, 4.952, 7.813], [5.248, 6.187, 5.332], [5.558, 1.237, 9.478], [1.017, 6.368, 7.808], [5.783, 4.693, 5.75], [9.318, 7.638, 8.436], [8.719, 6.193, 15.698], [9.706, 6.862, 14.561], [1.537, 7.906, 9.739], [1.92, 0.966, 10.967], [7.805, 4.279, 14.079], [8.778, 4.847, 6.267], [5.888, 9.834, 11.384], [7.301, 9.563, 6.806], [8.658, 9.953, 6.027], [0.658, 5.998, 14.629], [0.656, 7.547, 12.121], [10.303, 7.266, 7.192], [7.48, 1.46, 10.987], [10.142, 0.188, 8.122], [4.367, 7.405, 7.497], [7.983, 2.828, 10.302], [7.586, 9.566, 8.408], [0.325, 8.695, 6.538], [10.347, 1.604, 8.89], [0.586, 2.57, 6.263], [8.636, 3.686, 11.564], [6.732, 8.081, 6.403], [9.752, 9.189, 10.414], [4.687, 7.995, 10.04], [9.045, 9.509, 21.547], [5.546, 6.786, 21.746], [2.047, 8.26, 23.132], [6.702, 9.059, 16.77], [3.788, 1.864, 23.556], [0.292, 0.424, 22.026], [5.539, 4.257, 21.549], [0.293, 5.673, 22.033], [9.478, 4.894, 17.794], [5.548, 8.26, 23.136], [9.808, 8.425, 14.773], [7.043, 2.517, 16.128], [7.294, 0.422, 22.033], [3.622, 8.463, 18.712], [7.292, 1.862, 23.561], [7.362, 5.588, 19.879], [0.296, 9.555, 23.499], [2.044, 6.786, 21.744], [6.886, 5.013, 17.122], [10.717, 6.615, 18.24], [2.042, 1.536, 21.74], [1.552, 2.75, 18.747], [9.04, 3.009, 23.137], [1.998, 9.509, 19.494], [7.274, 0.102, 19.804], [5.196, 6.6, 17.806], [8.729, 4.126, 19.501], [3.901, 5.438, 19.984], [2.04, 3.008, 23.133], [7.299, 9.556, 23.509], [1.538, 0.411, 15.381], [9.384, 10.35, 17.646], [3.795, 7.116, 23.556], [3.289, 5.964, 15.406], [3.724, 0.068, 20.03], [5.613, 4.838, 18.997], [10.71, 1.532, 18.077], [8.38, 4.073, 16.138], [0.292, 1.861, 23.557], [3.794, 5.673, 22.031], [9.045, 6.786, 21.745], [5.407, 9.492, 19.383], [2.268, 4.405, 19.384], [9.043, 1.539, 21.744], [7.203, 7.126, 17.223], [7.044, 8.2, 19.158], [3.798, 9.558, 23.507], [0.297, 7.114, 23.56], [2.073, 5.765, 17.92], [8.924, 9.187, 19.351], [5.551, 9.507, 21.551], [5.544, 1.535, 21.747], [4.168, 8.844, 15.938], [9.047, 8.26, 23.134], [7.293, 5.671, 22.034], [0.342, 5.306, 19.88], [1.406, 7.988, 17.056], [3.793, 0.422, 22.03], [7.283, 4.304, 23.51], [2.05, 9.507, 21.546], [9.118, 2.268, 18.932], [5.54, 3.01, 23.135], [0.285, 0.239, 19.864], [0.348, 8.136, 19.586], [3.386, 7.149, 17.112], [9.034, 4.259, 21.552], [7.297, 7.112, 23.561], [2.04, 4.257, 21.55], [3.545, 0.209, 16.568], [0.285, 4.304, 23.506], [3.789, 4.307, 23.507], [6.854, 3.216, 19.076], [6.18, 1.681, 14.285], [2.378, 4.932, 12.973], [3.675, 3.165, 12.743], [6.257, 7.325, 15.151], [0.811, 2.171, 14.652], [10.726, 9.474, 16.18], [10.243, 3.473, 13.483], [6.955, 6.184, 13.524], [0.285, 5.455, 12.114], [1.625, 9.94, 11.387], [4.18, 1.668, 15.484], [10.004, 2.537, 16.33], [5.128, 0.363, 17.856], [1.948, 0.185, 17.833], [4.268, 3.735, 15.991], [7.19, 1.387, 17.981], [4.104, 3.839, 17.998], [9.072, 7.712, 17.844], [5.95, 10.114, 14.43], [2.157, 3.712, 15.223]]}, "notes_on_the_results": {"known_limit": "Where our DFT code holds a lanthanide's 4f shell in the core, it uses pslibrary's PAW files with an added f projector. That projector was set by agreement with VASP, so a repeat in VASP isn't wholly independent. "}, "run_times": ["melt and quench of 2 cells with the learned potential PET-MAD, 64 runs (164 atoms): 1,989 to 6,169 s each on 4 vCPUs (AMD EPYC, Intel Xeon).", "r²SCAN relaxation in our DFT code, 128 runs (164 atoms): 141 to 1,187 s each on 16 vCPUs (AMD EPYC, Intel Xeon).", "HSE06 single point in our DFT code, 4 runs (164 atoms): 423 to 1,317 s each on 16 vCPUs (AMD EPYC, Intel Xeon)."]}